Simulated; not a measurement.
{"formula": "Yb5Ir3", "space_group": "P4/ncc", "property": "relaxed structure and formation energy", "method": {"name": "r²SCAN", "program": "our DFT code", "known_error": "On alloys and other crystals with few anions or none in our tests, it missed measured formation enthalpies by 0.05 eV per atom and volumes by 1.5% on average. Its competing phases and elements may have used any of our builds. Put on one zero, their energies agreed within 0.13 meV per atom in nine of ten, but about one magnetic run in fifty ended in another state."}, "notes": ["A learned potential took the relaxation's first steps, and DFT finished it. No distortion of lower symmetry was looked for, except any that an order of spins or orbitals brings, so the crystal may be unstable against one.", "The values with spin–orbit coupling rest on a further run, with no atom moved and the spins started along c. All the others leave it out. In our tests on six compounds, our DFT code and VASP differed by 0.01 eV per atom on average in the coupling's effect on the formation energy.", "The hull is built from a list of measured and predicted phases of these elements, in the same method. Most of those were relaxed by a learned potential and then loosely by DFT, which in a few left the potential's cell as it was.", "In our tests the cohesive energies of 22 transition metals missed by 0.4 eV per atom on average, and a compound carries its elements' errors in proportion.", "The states at the Fermi level are averaged over about 0.1 eV.", "A label such as Yb1 counts that element's sites, in the structure's order.", "The formation energy is relative to fcc Yb and fcc Ir.", "r²SCAN binds trivalent Yb too weakly, by about 0.6 eV for each Yb atom beyond its usual error, and divalent YbCl₂ by 0.4, in our tests against measurement. It also puts Yb's filled 4f levels too high, which narrows the gap of a compound of divalent Yb or closes it.", "r²SCAN can give a metal moments that are too large, or that the real one lacks, and can choose the wrong order."], "caution": "Some of these results are doubtful; see the notes after them.", "values": {"formation_energy_eV_per_atom": -0.666, "energy_above_hull_meV_per_atom": 0, "cohesive_energy_eV_per_atom": 4.6, "band_gap_eV": 0.0, "states_at_fermi_level_per_eV_per_atom": 2.55, "unenhanced_sommerfeld_coefficient_mJ_per_K2_per_mol_of_atoms": 6.01, "density_g_per_cm3": 13.29, "volume_Å3_per_atom": 22.52, "magnetic_order": "antiferromagnetic", "kind_of_order_is_decided_in_this_method": false, "net_moment_μB_per_formula_unit": 0.0, "formation_energy_with_spin_orbit_eV_per_atom": -0.694, "band_gap_with_spin_orbit_eV": 0.0, "states_at_fermi_level_with_spin_orbit_per_eV_per_atom": 3.56, "dimensions_of_bonding": 3, "is_polar": false, "nearest_neighbours_Å": {"Yb–Ir": 2.81}, "neighbours": {"Yb1": "4 Ir at 2.81 Å and 6 Yb (2 at 3.11 and 4 at 3.36 Å)", "Yb2": "5 Ir at 2.88 to 3.06 Å and 8 Yb at 3.36 to 3.64 Å", "Ir1": "8 Yb (4 at 2.88 and 4 at 2.90 Å) and 2 Ir at 3.11 Å", "Ir2": "8 Yb at 2.81 to 3.06 Å"}, "lowest_mixture_of_other_formulas": [{"formula": "Yb5Ir2", "space_group": "C2/c", "share_of_atoms": 0.766, "formation_energy_eV_per_atom": -0.616, "structure_is_by_analogy": true}, {"formula": "YbIr2", "space_group": "Fd-3m", "share_of_atoms": 0.234, "formation_energy_eV_per_atom": -0.729, "structure_is_from": "the Materials Project"}], "energy_above_that_mixture_meV_per_atom": -24}, "structure": {"origin_choice": 2, "cell": {"a": 10.768, "c": 6.216}, "sites": [["Yb", "4b", 0.75, 0.25, 0], ["Yb", "16g", 0.0405, 0.1645, 0.132], ["Ir", "4c", 0.25, 0.25, 0.3841], ["Ir", "8f", 0.0959, 0.9041, 0.25]], "relaxed_in": "r²SCAN", "before_relaxation": {"source": "a calculated one from the Materials Project", "space_group": "P4/ncc", "origin_choice": 2, "cell": {"a": 10.882, "c": 6.162}, "sites": [["Yb", "4b", 0.75, 0.25, 0], ["Yb", "16g", 0.0413, 0.1647, 0.1345], ["Ir", "4c", 0.25, 0.25, 0.38], ["Ir", "8f", 0.0962, 0.9038, 0.25]]}}, "notes_on_the_results": {"notes": ["Learned potentials relaxed some other structures of this formula and put them higher, and DFT didn't calculate them, so one may still be lower. The nearest is in space group P6_3/mcm, and is estimated to lie about 20 meV per atom higher.", "The relaxed crystal is itself among the listed phases, one from the Materials Project, and the Materials Project or the COD lists a sample in its space group.", "The magnetic order is undecided, since the lowest states are too close to rank with confidence.", "Spin–orbit coupling's change in the states at the Fermi level is so large that it may come from a sharp peak in the density of states, and is then unreliable.", "Spin–orbit coupling takes its largest spin moment from 0.42 to 0.29 μB."]}, "run_times": {"relaxation_and_ground_state": ["The learned potential PET-MAD, first guess at the structure, which DFT may not use (32 atoms): 10 s on 4 vCPUs (AMD EPYC).", "Our DFT code, r²SCAN single point (32 atoms, 12 k-points, spin-polarised): 47 s on 4 vCPUs (AMD EPYC).", "Our DFT code, r²SCAN single point, 82 runs: from 19 s (32 atoms, 54 k-points, light settings) to 7.2 min (32 atoms, 128 k-points, spin-polarised) on 16 vCPUs, summing to 3.7 h.", "Our DFT code, r²SCAN relaxation (32 atoms, 54 k-points, spin-polarised, 6 steps): 1.9 min on 16 vCPUs (Intel Xeon).", "Our DFT code, r²SCAN single point, 2 runs (32 atoms, 54 k-points, spin-polarised, light settings): 3.0 to 4.0 min each on 16 vCPUs (Intel Xeon).", "Our DFT code, r²SCAN single point with band energies (32 atoms, 128 k-points, bands at 60 k-points, spin-polarised): 8.4 min on 16 vCPUs (Intel Xeon).", "Our DFT code, r²SCAN single point with density of states (32 atoms, 45 k-points, 360-point k-mesh for the density of states, spin-polarised): 3.0 min on 16 vCPUs (Intel Xeon).", "Our DFT code, r²SCAN+SOC single point with density of states, with its SCF unconverged (32 atoms, 45 k-points, 360-point k-mesh for the density of states): 1.8 h on 16 vCPUs (Intel Xeon).", "Our DFT code, r²SCAN+SOC single point with density of states (32 atoms, 45 k-points, 360-point k-mesh for the density of states): 3.5 h on 32 vCPUs (Intel Xeon).", "Together these used 205 vCPU-hours."]}}